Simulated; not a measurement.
{"fragment": "Ru(CO)4", "formula": "RuC4O4", "covered_by": "O*, 8 in the cell, or 7.9 a nm²", "face": "Ru(0001)", "about": "Part of a network of reactions for the thermal atomic layer deposition of Ru on itself. The slab was cut from the crystal at rev-vdW-DF2's lattice (a = 2.711, c = 4.276 Å), and is 6.4 Å thick, with its lowest 50% of atoms held. In rev-vdW-DF2's tests of this slab with Cl, CO and an adatom, a finer k-mesh than the energies' moved an energy of adsorption by up to 0.01 eV (0.5%), a wider cell (where the site was the same) by 0.01 eV (0.6%), and more held layers by 0.07 eV (3.3%), where the percentages are of those energies' mean size.", "method": "Plane-wave PAW DFT in our DFT code. rev-vdW-DF2 made the structures and vibrations, from starts that learned potentials proposed, and r²SCAN+rVV10, optB88-vdW and RPBE are single points on those structures. optB88-vdW is close kin to rev-vdW-DF2, so their agreement shows little. RPBE has no dispersion, so it binds large fragments too weakly, to the slab and to each other. A star marks what is adsorbed. Energies are electronic, with no zero-point energy unless they say so. PET-MAD ran with D3 dispersion. The slab is Ru64, with its lowest 32 atoms held, in a cell of 1.02 nm² by 25 Å, with a dipole correction. Its k-mesh is 2×2 shifted for structures and 3×3 shifted for energies, which are extrapolated from a Gaussian smearing of 0.2 eV. Each energy had a search for lower electronic states. rev-vdW-DF2's also tested for a magnet, and the other methods have spin only where it found one. In a bond or a structure the slab's atoms are marked (s) and the layer's (l), and z is from the slab's highest atom under the layer alone. Atoms count as bonded within 1.22 times the sum of their covalent radii plus 0.1 Å, and hollows of different stacking aren't told apart. Wavenumbers are with the slab held still, so by the reduced mass the stretch of a bond to one of its atoms is too low, by up to about half where that atom is much the lighter. The layer is held still too, so the stretch of a heavy atom's bond to one of its light atoms can be several times too low. The layer's copies are spectators, and whatever the equation names is added to them. Every structure has that same count, which stay whole on the slab but are arranged anew, and its energy is taken against the layer alone, as its own search arranged it, which needn't be the lowest way. What is added can squeeze the spectators into the rest of a small cell, which can cost more than on a wide face at this coverage. Only a metal atom that is added, bare or in a complex, may bond to spectators, and not if one of its ligands is their like. Any other bond to one counts as another species, and so as another step. Whether such a layer would form, or last at a process's temperature, isn't tested here.", "the_layer_alone_in_rev-vdW-DF2": {"copies_by_their_bonds": {"O to 3 Ru": 8}}, "known_errors": ["Against 9 binding energies of H, O and small molecules on Ru, Rh and Ir, derived from measurements, the mean absolute error was 0.33 eV (29% of the mean size) in rev-vdW-DF2, 0.49 (43%) in r²SCAN+rVV10, 0.33 (29%) in optB88-vdW and 0.29 (25%) in RPBE. In rev-vdW-DF2, all of them were too strong. RPBE's error is mostly that of NH₃ and two alkanes, which it binds too weakly or not at all. In rev-vdW-DF2, 7 differences between them of over 0.2 eV (0.61 on average) were 25% off, and 100% had the right sign. So rev-vdW-DF2 missed our pass mark (0.2 eV and 25%, with differences under 50% off and 85% right in sign). Trends between faces are barely tested. No measured case had a halogen, a precursor or a large ligand, or was on Mo or a compound.", "In all 26 whole reactions that were checked against tabulated enthalpies (of metal halides, carbonyls and RuO₄), all four methods put the way from the gaseous precursor to the film too far uphill, by a mean 1.6 to 1.9 eV a molecule (47% to 57% of the mean size). Their spread doesn't show this error, and how it's shared among the steps is unknown.", "That check is of clean faces. Among spectators only two values were checked, water's binding among O on Ru and CO's barrier to burning among O on Rh (with 0.44 of a layer, against the measured 0.5), and the mean absolute error was 0.18 eV (20% of the mean size) in rev-vdW-DF2, 0.33 (37%) in r²SCAN+rVV10, 0.18 (21%) in optB88-vdW and 0.27 (30%) in RPBE. These are too few for a pass.", "A lower arrangement may exist. A fragment that is no step's reactant has seldom had such a start.", "Of 161 random states and tops on covered faces, a search twice as long from another seed found one lower by over 0.1 eV for 29 (18%), by 1.12 eV at most, and only a higher one for 25. It found one for 1 of the 2 that had none.", "In 14 random cases with no spin in the narrower cells, VASP's r²SCAN+rVV10 gave the saddles' heights over their two ends within 0.008 eV of this program's on average (1.0% of their mean size), and 0.04 eV at worst."], "search": "The learned potential PET-MAD relaxed 56 starts, and then 32 changes to the lowest. The starts brought the free molecule down onto the layer or into a hole in it, or took its poses from the clean face, so a lower form may lie behind a barrier. Another learned potential relaxed the lowest again. DFT relaxed 7 of the proposed structures. The given state is from one that was taken from the path of a step.", "reaction": "Ru(CO)4(g) → Ru(CO)4*", "its_energy_eV": {"covered": {"rev-vdW-DF2": -2.74, "r²SCAN+rVV10": -3.22, "optB88-vdW": -2.63, "RPBE": -0.89, "range": "2.33 eV, 98% of their mean size (0.59 eV without RPBE)", "signs": "agree"}, "clean": {"rev-vdW-DF2": -4.19, "r²SCAN+rVV10": -4.85, "optB88-vdW": -3.91, "RPBE": -2.11}}, "rise_from_the_clean_face_eV": {"rev-vdW-DF2": 1.44, "r²SCAN+rVV10": 1.64, "optB88-vdW": 1.27, "RPBE": 1.23, "range": "0.41 eV, 29% of their mean size (0.37 eV without RPBE)", "signs": "agree"}, "entrance": "PET-MAD pressed the molecule through the layer onto the slab and lifted it off in several ways, and DFT relaxed only the highest point of the lowest one or two, with the height of its centre held and springs that keep its bonds from stretching far, which can raise it. A point whose layer then moved by over 0.8 Å is passed over, so the easiest way in may be lower. It lay 3.9 Å from the slab, and at -0.43 eV against the free molecule in rev-vdW-DF2. So no clear barrier over the gas was seen, but the potential may hide one further in.", "in_rev-vdW-DF2": {"bonded": "Ru to 3 Ru; C to 3 Ru; C to 1 Ru", "bonded_on_the_clean_face": "Ru to 3 Ru; C to 2 Ru (×2); O to 1 Ru (×2); C to 3 Ru", "bonds_to_the_slab_Å": {"Ru1–Ru(s)": [2.64, 2.75, 2.9], "C4–Ru(s)": [2.03, 2.13, 2.14], "C8–Ru(s)": [2.17]}, "own_bonds_Å": {"Ru1–C2": 1.92, "C2–O3": 1.15, "Ru1–O5": 2.26, "C4–O5": 1.23, "Ru1–C6": 1.91, "C6–O7": 1.15, "Ru1–C8": 1.97, "C8–O9": 1.18}, "bader_charge_e": -0.23, "bader_charges_e": {"Ru1": 0.72, "C2": 1.01, "O3": -1.06, "C4": 0.5, "O5": -1.05, "C6": 1.01, "O7": -1.06, "C8": 0.79, "O9": -1.07}, "work_function_eV": {"the_layer_alone": 6.06, "with_it": 5.97}, "wavenumbers_cm-1": "44 51 54 67 77 94 110 152 168 195 254 310 350 360 391 406 408 416 434 447 491 502 536 1510 1822 2013 2058", "to_the_nearest_spectators_Å": ["O9–O(l) 2.96", "C8–O(l) 3.11", "C4–O(l) 3.13"], "structure_Å": "Ru1 0.00 0.00 2.21; C2 0.94 1.10 3.48; O3 1.50 1.79 4.19; C4 1.55 -1.97 1.39; O5 1.44 -1.70 2.59; C6 -1.14 -0.86 3.49; O7 -1.86 -1.34 4.24; C8 -1.39 1.40 2.09; O9 -2.11 2.06 2.74; Ru(s) -1.07 1.16 -0.04; Ru(s) 0.29 -1.17 -0.14; Ru(s) 1.52 1.14 0.02; Ru(s) 1.58 -3.46 0.02; Ru(s) 2.94 -1.23 -0.04; O(l) -1.12 4.36 1.16; O(l) -3.82 -0.31 1.16; O(l) 1.61 -5.09 1.22"}, "doubts": ["Some of these results are doubtful; see the notes after them."], "notes_on_the_results": {"doubts": ["Ru(CO)4* has a ligand that touches its Ru only by another atom than the usual C, which is 2.63 Å away.", "Ru(CO)4* on the clean face has a ligand that touches its Ru only by another atom than the usual C, which is 2.64 Å away.", "In rev-vdW-DF2 1 of 5 starts of Ru(CO)4* on the clean face didn't stay as they were. The lowest of those became Ru(CO)3* + CO*, 0.22 eV above the given state, which may be short-lived.", "On PET-MAD 18 of 112 starts of Ru(CO)4* on the clean face broke up, so it may split as it lands. Its state is only the lowest that stayed whole."]}, "run_times": ["a search for a fragment's layers with the learned potential PET-MAD (82 atoms): 707 s on 16 vCPUs (AMD EPYC).", "anneals by molecular dynamics, and relaxations with a learned potential, and not DFT (72 atoms): 100 s on one shared H100.", "relaxations with a learned potential, and not DFT, 2 runs (72 to 81 atoms): 1 to 2 s each on one shared H100.", "rev-vdW-DF2 relaxation of a slab in our DFT code, 11 runs (72 to 81 atoms): 32 to 662 s each on 16 vCPUs (AMD EPYC, Intel Xeon).", "rev-vdW-DF2 single point on a slab in our DFT code, with a search for lower electronic states, 5 runs (72 to 81 atoms): 24 to 338 s each on 16 vCPUs (AMD EPYC, Intel Xeon).", "a search for a fragment's poses with the learned potential PET-MAD (73 atoms): 1,491 s on 16 vCPUs (AMD EPYC).", "a search for a fragment's poses among spectators with the learned potential PET-MAD (81 atoms): 548 s on 16 vCPUs (Intel Xeon).", "r²SCAN+rVV10 single point on a slab in our DFT code, with a search for lower electronic states, 3 runs (72 to 81 atoms): 116 to 301 s each on 16 vCPUs (AMD EPYC, Intel Xeon).", "optB88-vdW single point on a slab in our DFT code, with a search for lower electronic states, 3 runs (72 to 81 atoms): 36 to 184 s each on 16 vCPUs (AMD EPYC, Intel Xeon).", "RPBE single point on a slab in our DFT code, with a search for lower electronic states, 3 runs (72 to 81 atoms): 41 to 112 s each on 16 vCPUs (AMD EPYC, Intel Xeon).", "rev-vdW-DF2 force constants of an adsorbate by finite differences in our DFT code, 2 runs (81 atoms): 418 to 734 s each on 16 vCPUs (AMD EPYC, Intel Xeon).", "rev-vdW-DF2 relaxation with a molecule's height held in our DFT code, with the learned potential PET-MAD choosing the steps, 2 runs (81 atoms): 904 to 1,561 s each on 16 vCPUs (Intel Xeon)."]}